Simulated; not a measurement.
{"formula": "RhIrAsO6", "space_group": "P-31c", "property": "Mössbauer parameters", "of": {"nucleus": "193Ir"}, "method": {"name": "r²SCAN", "program": "dft", "known_error": "These runs use the DFT code's usual PAW data, as the ground state did."}, "notes": ["The hyperfine field rests on the calculated magnetic order, leaves out its orbital and dipolar parts, which can be as large, and isn't given as a value. It has hardly been tested at this nucleus, and may be several times off.", "Spin–orbit coupling is left out, which can move the gradients at and beside Ir. In our tests it moved some heavy elements' by next to nothing, and Bi's in Bi₂Se₃ by over half.", "The gradients are those of the magnetic state, whose order, uneven filling of the orbitals or slight distortion can give a site a gradient or an asymmetry that the structure's symmetry forbids.", "The gradient at Ir depends on how its open d shell is filled, which spin–orbit coupling, left out here, can change. In our tests on four salts of Fe with nearly degenerate d orbitals, the splittings were mostly 1.6 to 3 times too large.", "The remaining notes are on the crystal's structure and ground state.", "Without a U, r²SCAN can turn an insulating oxide or halide with moments into a metal.", "The magnetic orders were compared without spin–orbit coupling, which is strong on Ir, and can change which is lowest.", "r²SCAN can give a metal moments that are too large, or that the real one lacks, and can choose the wrong order."], "values": {"sites": {"Ir": {"isomer_shift_mm_per_s": -0.87, "quadrupole_splitting_mm_per_s": 1.96, "Vzz_1e21_V_per_m2": 12.7, "asymmetry": 0, "Vzz_axis": "along c", "contact_hyperfine_field_T": null}}}, "structure": {"cell": {"a": 4.987, "c": 8.445}, "sites": [["Rh", "2b", 0, 0, 0], ["Ir", "2c", "1/3", "2/3", 0.25], ["As", "2d", "2/3", "1/3", 0.25], ["O", "12i", 0.0189, 0.3599, 0.6294]], "relaxed_in": "r²SCAN", "starting_structure": "a calculated one from the Alexandria database"}, "ground_state": {"method": "r²SCAN", "program": "dft", "energy_above_hull_meV_per_atom": 81, "magnetic_order": "ferromagnetic"}, "notes_on_the_results": {"notes": ["The parameters are for atoms at rest. Velocities are for the γ ray of 73 keV. The splitting has the sign of eQVzz, for the ground level's tabulated quadrupole moment Q of +751 mb (Stone, IAEA, INDC(NDS)-0833, 2021).", "At Ir the calculation gives a contact hyperfine field of −16.1 T, counted as positive along the crystal's net spin moment.", "By Löwdin's projections in the DFT code, Ir's d orbitals hold 7.03 electrons, and dxy + dx²−y² − (dxz + dyz)/2 − dz² is −0.01, with z along the axis of Vzz. These counts move charge from anions to cations, so they compare only between sites with like neighbours, and to about 0.03 electron. A positive imbalance makes Vzz more positive, but uneven p orbitals, which aren't counted, often outweigh it.", "The isomer shift is against Ir metal, from the density at the nucleus by a straight line that is fitted to the measured shifts of 7 sites. So few sites make the known error itself unsure, and five of them are complex ions, which we calculated in salts of our own choice."]}, "run_times": {"this_property": ["r²SCAN single point with electric field gradients (18 atoms, 1,296 k-points, spin-polarised): 75 s on 16 vCPUs (Intel Xeon).", "r²SCAN single point with electric field gradients on a coarser k-mesh as a check (18 atoms, 600 k-points, spin-polarised): 3.9 min on 4 vCPUs (Intel Xeon).", "r²SCAN single point (18 atoms, 600 k-points, spin-polarised): 21 s on 16 vCPUs (AMD EPYC).", "Together these used 41 vCPU-minutes."]}}